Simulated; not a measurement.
{"formula": "MgZnTe2", "space_group": "P-4m2", "property": "point defect", "of": {"defect": "Al on Mg's site"}, "method": {"name": "HSE06 supercell at one k-point, with the atoms held where r²SCAN+rVV10 left them after a search in PBEsol, and corrected for its size", "program": "VASP 6.6.1, with our DFT code for the band gap and the permittivities, and pydefect 0.10.1 for the correction"}, "notes": ["Charges from +1 to −1 were calculated, in a supercell of 48 atoms whose images lie 11.7 Å apart. There, at one mean-value k-point, away from Γ, VASP relaxed twelve defect structures with PBEsol, and then, with r²SCAN+rVV10, the best at each charge that the defect held. A relaxation stops, often at its first step in the second functional, once it is predicted to gain under 4 meV more in the first or 8 meV in the second, and that gain is counted. One that runs out of steps may have up to 50 meV left. The size correction (after Kumagai and Oba) uses a static permittivity of 8.6 to 8.8 by axis.", "Only the nearest neighbours are listed, so longer bonds may be left out.", "The remaining notes are on the crystal's structure and ground state.", "The gap in r²SCAN+rVV10 is typically 20 to 30% too narrow, by our tests.", "With spin–orbit coupling a gap in r²SCAN+rVV10 is usually too narrow, so it needn't be nearer the real one than the gap without."], "caution": "Some of these results are doubtful; see the notes after them.", "structure": {"cell": {"a": 4.409, "c": 6.319}, "sites": [["Mg", "1a", 0, 0, 0], ["Zn", "1c", 0.5, 0.5, 0.5], ["Te", "2g", 0, 0.5, 0.2651]], "relaxed_in": "r²SCAN+rVV10", "starting_structure": "a calculated one, made by putting other elements into a structure from the Materials Project or the Crystallography Open Database and relaxing it with the learned potential PET-OMat"}, "values": {"host_band_gap_eV": 2.54, "stable_charges": [1, -1], "further_charges_may_be_stable": true, "transition_levels": [{"charges": "+1/-1", "above_valence_band_eV": 2.49, "below_conduction_band_eV": 0.05}]}, "ground_state": {"method": "r²SCAN+rVV10", "program": "our DFT code", "energy_above_hull_meV_per_atom": 21, "magnetic_order": "none"}, "notes_on_the_results": {"notes": ["VASP then ran HSE06 on three of the defect's structures and on the perfect cell, with the atoms held. Those are the states that were stable in r²SCAN or might become so, and the hybrid hasn't tested any other charge. The valence-band top is the perfect cell's highest level, moved by r²SCAN's step from its k-point to the true top, and the gap of 2.5 eV is HSE06's by our DFT code. These values leave out spin–orbit coupling, which narrows the ground state's gap by 0.26 eV.", "As the Fermi level rises through the gap, the defect's charge goes from +1 to −1. (+1/−1) lies 2.49 eV above the valence-band top and 0.05 eV below the conduction-band bottom. It takes more than one electron at once, but there the charge 0 lies 0.02 eV higher by a hydrogen-like estimate, so near that a negative U isn't shown.", "Counting from the valence-band top, the study from r²SCAN+rVV10's energies, in the same gap, has (+1/−1) at 2.47 eV.", "At a charge of +1, it has 4 Te at 2.65 Å, where Mg had 4 Te at 2.77 Å. At a charge of −1, it has 3 Te at 2.76 to 2.90 Å, 1 Mg at 2.92 Å and 2 Zn at 3.14 Å, where Mg had 4 Te at 2.77 Å (of which 1 Te is now 4.37 Å away), and lies 1.9 Å off the site.", "The level (+1/−1) lies so near the conduction-band bottom that the charge −1 may not be stable. HSE06 often makes so wide a gap too narrow, by a few tenths of an eV or, in the widest, by over 2 eV, so levels may lie further from one edge or both than is given, and one just inside the true gap may be missed.", "The remaining notes are on the crystal's structure and ground state.", "Another structure of this formula, one from Alexandria in space group I-42d, lies 6 meV per atom below the crystal."], "on_the_method": {"known_error": "Twenty donors' levels were 0.13 eV from measured ones on average, but the eight deeper than 0.1 eV were 0.3 off and the worst 1.2."}}, "run_times": {"this_property": ["Our DFT code, r²SCAN single point, 2 runs (4 atoms): 5 s (72 k-points) and 7 s (294 k-points) on 4 vCPUs (AMD EPYC).", "Our DFT code, r²SCAN single point with band energies, 2 runs (4 atoms, 72 k-points): 5 s (bands at 10 k-points) and 9 s (bands at 63 k-points) on 4 vCPUs (AMD EPYC).", "Our DFT code, HSE06 single point with band energies (4 atoms, 72 k-points, bands at 2 k-points): 29 s on 16 vCPUs (AMD EPYC).", "Our DFT code, r²SCAN single point with band energies (4 atoms, 245 k-points, bands at 4 k-points): 4 s on 4 vCPUs (Intel Xeon 6975P-C).", "Our DFT code, r²SCAN DFPT Γ-point phonons, permittivity and Born charges with their ground state (4 atoms, 108 k-points, 256-point k-mesh for the density and further k-points of its own for the field's response): 42 s on 4 vCPUs (Intel Xeon 6975P-C).", "pydefect, finite-size charge corrections, 16 runs: 2 to 4 s each on 4 vCPUs (AMD EPYC), summing to 44 s.", "Its runs, timed or not, include those on the perfect crystal, and the semilocal search for the defect's structures."]}}